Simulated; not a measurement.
{"formula": "Cu2MnHfS4", "space_group": "I-42m", "property": "Bader charges", "method": {"name": "r²SCAN, with Bader's analysis of the density", "program": "our DFT code", "known_error": "In our tests on over 100 crystals, our DFT code's and VASP's mean charges of an element differed by 0.01 e in the median, and by about 0.3 e at most, in perchlorates, where our DFT code's match a calculation with all the electrons."}, "notes": ["A Bader charge is not an oxidation state: in a salt it's usually smaller, and in an alloy it also counts how the atoms share the space.", "Our own script averages the atoms' charges, and gives any maximum of the density on a bond between two like atoms of a non-metal or metalloid to those atoms.", "The values leave out spin–orbit coupling.", "The remaining notes are on the crystal's structure and ground state.", "r²SCAN can choose the wrong magnetic order, or give one to a crystal that really has none."], "caution": "The crystal's structure or ground state is in some doubt; see the notes after the results.", "values": {"mean_charges_e": {"Cu": 0.55, "Mn": 1.22, "Hf": 2.11, "S": -1.11}, "mean_basin_volumes_Å3": {"Cu": 13.9, "Mn": 13.7, "Hf": 15.0, "S": 26.3}}, "structure": {"cell": {"a": 5.499, "c": 10.683}, "sites": [["Cu", "4d", 0, 0.5, 0.25], ["Mn", "2a", 0, 0, 0], ["Hf", "2b", 0, 0, 0.5], ["S", "8i", 0.2499, 0.2499, 0.1326]], "relaxed_in": "r²SCAN", "starting_structure": "a calculated one from the Alexandria database"}, "ground_state": {"method": "r²SCAN", "program": "our DFT code", "energy_above_hull_meV_per_atom": 62, "magnetic_order": "antiferromagnetic"}, "notes_on_the_results": {"notes": ["The remaining notes are on the crystal's structure and ground state.", "Without a U, the gap in r²SCAN of a compound with moments on an open d shell can be several times too narrow."]}, "run_times": {"this_property": ["Our DFT code, r²SCAN single point with Bader charges (16 atoms, 128 k-points, spin-polarised): 48 s on 16 vCPUs (Intel Xeon)."]}}